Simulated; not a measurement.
{"formula": "PbCo3(CO3)4", "space_group": "R32", "property": "band gap", "method": {"name": "HSE06, without phonons or spin–orbit coupling, but for the values that name the coupling", "program": "dft", "known_error": "In our tests on 44 magnetic insulators of 3d metals, HSE06 missed the measured gap, mostly an edge of absorption, by 0.7 eV on average, and was usually too wide."}, "notes": ["The least direct gap is taken within one spin.", "HSE06's band edges were sought on its k-mesh, at points where the ground state's bands lie at or near their edges, and where its own levels pointed to a narrower gap. So a place that symmetry doesn't fix is usually taken from those bands, and is only rough.", "Excitations within a partly filled d shell can absorb light far below this gap.", "That is with the moments along c, and is only an estimate, since a magnet's band edges may be other states in the two methods.", "Coordinates of k are in the reciprocal axes of the conventional cell.", "The remaining notes are on the crystal's structure and ground state.", "r²SCAN+U can choose the wrong magnetic order, or give one to a crystal that really has none."], "caution": "The crystal's structure or ground state is in some doubt; see the notes after the results.", "values": {"band_gap_eV": 4.44, "gap_type": "indirect", "valence_top_at": "zone-boundary point k = (0, 1, 0.5)", "conduction_bottom_at": "zone-boundary point k = (0.5, 0, 0.5)", "least_direct_gap_eV": 4.49, "least_direct_gap_at": "near k = (0, 0.67, 0.33)", "band_gap_with_spin_orbit_eV": 4.43, "sizes_of_the_largest_moments_within_atomic_spheres_μB": {"Co": 2.64}}, "structure": {"cell": {"a": 9.641, "c": 7.995}, "sites": [["Pb", "3a", 0, 0, 0], ["Co", "9d", 0.545, 0, 0], ["C", "3b", 0, 0, 0.5], ["C", "9e", 0.4535, 0, 0.5], ["O", "9e", 0.5879, 0, 0.5], ["O", "9e", 0.8662, 0, 0.5], ["O", "18f", 0.0104, 0.2122, 0.1899]], "relaxed_in": "r²SCAN+U (U = 2.3 eV on Co)", "starting_structure": "a calculated one from the Alexandria database"}, "ground_state": {"method": "r²SCAN+U", "program": "dft", "energy_above_hull_meV_per_atom": 34, "band_gap_eV": 3.4, "band_gap_with_spin_orbit_eV": 3.38, "magnetic_order": "ferrimagnetic", "kind_of_order_is_decided_in_this_method": false}, "notes_on_the_results": {"notes": ["Both edges belong to the minority spin.", "The gap with spin–orbit coupling is HSE06's, less the 0.01 eV that the coupling takes from the gap in r²SCAN+U on this structure.", "The remaining notes are on the crystal's structure and ground state.", "The magnetic order is undecided, since the lowest states are too close to rank with confidence.", "The gap depends on the order: in r²SCAN+U and on the same k-points, another state, with opposed spins and no net moment, has a gap that is 0.17 eV wider."]}, "run_times": {"this_property": ["HSE06 single point with band energies (20 atoms, 3×3×3 k-mesh, bands at 6 k-points, spin-polarised): 2.7 min on 16 vCPUs (Intel Xeon)."]}}